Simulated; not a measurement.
{"fragment": "Mo(PhMe)2", "formula": "MoC14H16", "covered_by": "H*, 16 in the cell, or 9.1 a nm²", "abbreviations": {"PhMe": "toluene, C7H8"}, "face": "Mo(110)", "about": "Part of a network of reactions for the thermal atomic layer deposition of Mo on itself. The slab was cut from the crystal at rev-vdW-DF2's lattice (a = 3.149 Å), and is 6.7 Å thick, with its lowest 50% of atoms held. In rev-vdW-DF2's tests of this slab with Cl, CO and an adatom, a finer k-mesh than the energies' moved an energy of adsorption by up to 0.03 eV (1.5%), a wider cell (where the site was the same) by 0.02 eV (0.8%), and more held layers by 0.02 eV (0.9%), where the percentages are of those energies' mean size. ", "method": "Plane-wave PAW DFT in our DFT code. rev-vdW-DF2 made the structures and vibrations, from starts that learned potentials proposed, and r²SCAN+rVV10, optB88-vdW and RPBE are single points on those structures. optB88-vdW is close kin to rev-vdW-DF2, so their agreement shows little. RPBE has no dispersion, so it binds large fragments too weakly, to the slab and to each other. A star marks what is adsorbed. Energies are electronic, with no zero-point energy unless they say so. PET-MAD ran with D3 dispersion. The slab is Mo100, with its lowest 50 atoms held, in a cell of 1.75 nm² by 27.5 Å, with a dipole correction. Its k-mesh is 2×2 shifted for structures and 3×3 for energies, which are extrapolated from a Gaussian smearing of 0.2 eV. Each energy had a search for lower electronic states. rev-vdW-DF2's also tested for a magnet, and the other methods have spin only where it found one. In a bond or a structure the slab's atoms are marked (s) and the layer's (l), and z is from the slab's highest atom under the layer alone. Atoms count as bonded within 1.22 times the sum of their covalent radii plus 0.1 Å, and hollows of different stacking aren't told apart. Wavenumbers are with the slab held still, so by the reduced mass the stretch of a bond to one of its atoms is too low, by up to about half where that atom is much the lighter. The layer is held still too, so the stretch of a heavy atom's bond to one of its light atoms can be several times too low. The layer's copies are spectators, and whatever the equation names is added to them. Every structure has that same count, which stay whole on the slab but are arranged anew, and its energy is taken against the layer alone, as its own search arranged it, which needn't be the lowest way. What is added can squeeze the spectators into the rest of a small cell, which can cost more than on a wide face at this coverage. Only a metal atom that is added, bare or in a complex, may bond to spectators, and not if one of its ligands is their like. Any other bond to one counts as another species, and so as another step. Whether such a layer would form, or last at a process's temperature, isn't tested here.", "the_layer_alone_in_rev-vdW-DF2": {"copies_by_their_bonds": {"H to 3 Mo": 16}}, "known_errors": ["Against 9 binding energies of H, O and small molecules on Ru, Rh and Ir, derived from measurements, the mean absolute error was 0.33 eV (29% of the mean size) in rev-vdW-DF2, 0.49 (43%) in r²SCAN+rVV10, 0.33 (29%) in optB88-vdW and 0.29 (25%) in RPBE. In rev-vdW-DF2, all of them were too strong. RPBE's error is mostly that of NH₃ and two alkanes, which it binds too weakly or not at all. In rev-vdW-DF2, 7 differences between them of over 0.2 eV (0.61 on average) were 25% off, and 100% had the right sign. So rev-vdW-DF2 missed our pass mark (0.2 eV and 25%, with differences under 50% off and 85% right in sign). Trends between faces are barely tested. No measured case had a halogen, a precursor or a large ligand, or was on Mo or a compound.", "In all 26 whole reactions that were checked against tabulated enthalpies (of metal halides, carbonyls and RuO₄), all four methods put the way from the gaseous precursor to the film too far uphill, by a mean 1.6 to 1.9 eV a molecule (47% to 57% of the mean size). Their spread doesn't show this error, and how it's shared among the steps is unknown.", "That check is of clean faces. Among spectators only two values were checked, water's binding among O on Ru and CO's barrier to burning among O on Rh (with 0.44 of a layer, against the measured 0.5), and the mean absolute error was 0.18 eV (20% of the mean size) in rev-vdW-DF2, 0.33 (37%) in r²SCAN+rVV10, 0.18 (21%) in optB88-vdW and 0.27 (30%) in RPBE. These are too few for a pass.", "A lower arrangement may exist. A fragment that is no step's reactant has seldom had such a start.", "Of 161 random states and tops on covered faces, a search twice as long from another seed found one lower by over 0.1 eV for 29 (18%), by 1.12 eV at most, and only a higher one for 25. It found one for 1 of the 2 that had none.", "In 14 random cases with no spin in the narrower cells, VASP's r²SCAN+rVV10 gave the saddles' heights over their two ends within 0.008 eV of this program's on average (1.0% of their mean size), and 0.04 eV at worst."], "search": "The learned potential PET-MAD relaxed 56 starts, and then 32 changes to the lowest. The starts brought the free molecule down onto the layer or into a hole in it, or took its poses from the clean face, so a lower form may lie behind a barrier. Another learned potential relaxed the lowest again. DFT relaxed 5 of the proposed structures.", "reaction": "Mo(PhMe)2(g) → Mo(PhMe)2*", "its_energy_eV": {"covered": {"rev-vdW-DF2": -1.74, "r²SCAN+rVV10": -1.98, "optB88-vdW": -1.63, "RPBE": 0.48, "range": "2.46 eV, 169% of their mean size (0.35 eV without RPBE)", "signs": "differ, but only by RPBE's"}, "clean": {"rev-vdW-DF2": -2.06, "r²SCAN+rVV10": -2.34, "optB88-vdW": -1.94, "RPBE": 0.04}}, "rise_from_the_clean_face_eV": {"rev-vdW-DF2": 0.32, "r²SCAN+rVV10": 0.36, "optB88-vdW": 0.31, "RPBE": 0.43, "range": "0.12 eV, 34% of their mean size (0.05 eV without RPBE)", "signs": "agree"}, "in_rev-vdW-DF2": {"bonded": "C to 1 Mo (×3); C to 3 Mo", "bonded_on_the_clean_face": "C to 1 Mo (×3); C to 3 Mo; C to 2 Mo", "bonds_to_the_slab_Å": {"C6–Mo(s)": [2.43], "C9–Mo(s)": [2.27], "C11–Mo(s)": [2.46, 2.54, 2.55], "C13–Mo(s)": [2.26]}, "own_bonds_Å": {"Mo1–C6": 2.38, "C2–C6": 1.52, "Mo1–C7": 2.33, "C6–C7": 1.46, "Mo1–C9": 2.24, "C7–C9": 1.45, "Mo1–C11": 2.43, "C9–C11": 1.49, "Mo1–C13": 2.21, "C11–C13": 1.49, "Mo1–C15": 2.34, "C6–C15": 1.46, "C13–C15": 1.46, "Mo1–C21": 2.29, "C17–C21": 1.5, "Mo1–C22": 2.25, "C21–C22": 1.43, "Mo1–C24": 2.26, "C22–C24": 1.44, "Mo1–C26": 2.3, "C24–C26": 1.42, "Mo1–C28": 2.25, "C26–C28": 1.42, "Mo1–C30": 2.26, "C21–C30": 1.42, "C28–C30": 1.44}, "bader_charge_e": -0.52, "bader_charges_e": {"Mo1": 1.11, "C2": 0.03, "C6": -0.2, "C7": -0.2, "C9": -0.32, "C11": -0.33, "C13": -0.33, "C15": -0.21, "C17": 0.04, "C21": -0.08, "C22": -0.14, "C24": -0.12, "C26": -0.1, "C28": -0.14, "C30": -0.13}, "work_function_eV": {"the_layer_alone": 4.84, "with_it": 3.82}, "wavenumbers_cm-1": "25 40 44 64 76 101 110 149 162 165 168 188 227 244 251 299 311 331 340 360 382 390 416 447 480 487 517 531 555 600 605 636 663 705 769 783 800 807 817 830 833 837 884 897 905 953 962 967 976 995 996 1011 1033 1053 1063 1109 1119 1126 1181 1194 1247 1273 1280 1310 1315 1351 1362 1364 1382 1389 1396 1422 1429 1434 1438 1457 1465 2769 2913 2936 2973 2985 2992 3005 3016 3029 3047 3050 3073 3075 3081 3086 3093", "to_the_nearest_spectators_Å": ["H12–H(l) 2.23", "H12–H(l) 2.23", "H4–H(l) 2.58"], "structure_Å": "Mo1 0.00 0.00 4.03; C2 2.62 -1.82 3.02; H3 2.64 -1.78 4.12; H4 3.59 -1.45 2.65; H5 2.55 -2.88 2.72; C6 1.47 -1.01 2.46; C7 1.58 0.44 2.38; H8 2.55 0.90 2.62; C9 0.41 1.29 2.25; H10 0.47 2.36 2.47; C11 -0.88 0.65 1.87; H12 -1.77 1.28 2.13; C13 -1.05 -0.78 2.25; H14 -2.04 -1.21 2.44; C15 0.14 -1.61 2.33; H16 0.04 -2.67 2.57; C17 -3.13 -0.54 5.33; H18 -3.23 -1.55 4.91; H19 -3.60 0.17 4.64; H20 -3.69 -0.52 6.28; C21 -1.69 -0.20 5.57; C22 -1.25 1.16 5.49; H23 -1.97 1.94 5.26; C24 0.13 1.50 5.71; H25 0.45 2.54 5.65; C26 1.07 0.48 6.01; H27 2.12 0.74 6.15; C28 0.66 -0.88 5.99; H29 1.39 -1.67 6.15; C30 -0.72 -1.21 5.80; H31 -1.03 -2.26 5.80; Mo(s) 1.59 -1.11 0.03; Mo(s) 0.65 1.45 0.00; Mo(s) -2.13 1.54 -0.05; Mo(s) -1.14 -1.07 0.01; H(l) -1.67 3.23 1.05; H(l) -3.57 0.54 1.03; H(l) 5.53 -1.97 1.04"}, "run_times": ["a search for a fragment's layers with the learned potential PET-MAD (142 atoms): 2,122 s on 16 vCPUs (AMD EPYC).", "anneals by molecular dynamics, and relaxations with a learned potential, and not DFT (116 atoms): 119 s on one shared H100.", "relaxations with a learned potential, and not DFT, 2 runs (116 to 147 atoms): 2 to 3 s each on one shared H100.", "rev-vdW-DF2 relaxation of a slab in our DFT code, 9 runs (116 to 147 atoms): 77 to 4,128 s each on 16 vCPUs (AMD EPYC, Intel Xeon).", "rev-vdW-DF2 single point on a slab in our DFT code, with a search for lower electronic states, 2 runs (116 atoms): 53 to 385 s each on 16 vCPUs (AMD EPYC).", "a search for a fragment's poses with the learned potential PET-MAD (131 atoms): 1,387 s on 16 vCPUs (AMD EPYC).", "a search for a fragment's poses among spectators with the learned potential PET-MAD (147 atoms): 568 s on 16 vCPUs (Intel Xeon).", "a run of our DFT code that needed more memory, 2 runs (116 to 147 atoms): 309 to 600 s each on 16 vCPUs (AMD EPYC).", "rev-vdW-DF2 single point on a slab in our DFT code, with a search for lower electronic states, 2 runs (116 to 147 atoms): 285 to 546 s each on 32 vCPUs (AMD EPYC).", "r²SCAN+rVV10 single point on a slab in our DFT code, with a search for lower electronic states, 2 runs (116 to 147 atoms): 352 to 886 s each on 16 vCPUs (AMD EPYC, Intel Xeon).", "optB88-vdW single point on a slab in our DFT code, with a search for lower electronic states, 2 runs (116 to 147 atoms): 93 to 200 s each on 16 vCPUs (AMD EPYC).", "RPBE single point on a slab in our DFT code, with a search for lower electronic states, 2 runs (116 to 147 atoms): 80 to 84 s each on 16 vCPUs (AMD EPYC).", "rev-vdW-DF2 force constants of an adsorbate by finite differences in our DFT code, 6 runs (147 atoms): 1,078 to 2,103 s each on 16 vCPUs (AMD EPYC, Intel Xeon)."]}